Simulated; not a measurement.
{"formula": "CaCO3", "space_group": "Pnma", "property": "spin–orbit splittings at the band edges", "method": {"name": "r²SCAN with spin–orbit coupling", "program": "dft", "known_error": "In our tests on 11 semiconductors with no atom heavier than tellurium, r²SCAN's split-off energies were typically 5% under the measured ones (in Carrier and Wei, arXiv:cond-mat/0403409), while its gaps are usually too narrow, and its spin splittings have had only one test against measurement (Sakano et al., arXiv:1205.3005)."}, "notes": ["The bands, and so the gap, were made self-consistent with spin–orbit coupling, with no atom moved.", "The crystal has an inversion, which with time reversal keeps every level twofold, so no band's spins are split.", "The remaining notes are on the crystal's structure and ground state.", "A crystal with this formula and space group has been made, but this one began from another, predicted structure, and needn't have the same arrangement of atoms.", "The gap in r²SCAN is typically 20 to 30% too narrow, by our tests."], "structure": {"cell": {"a": 6.592, "b": 8.487, "c": 4.436}, "sites": [["Ca", "4a", 0, 0, 0], ["C", "4c", 0.1324, 0.25, 0.4756], ["O", "4c", 0.0357, 0.25, 0.2258], ["O", "8d", 0.181, 0.1178, 0.5993]], "relaxed_in": "r²SCAN", "starting_structure": "a calculated one from the Materials Project"}, "values": {"r²SCAN_gap_without_the_coupling_eV": 5.53, "r²SCAN_gap_with_the_coupling_eV": 5.53, "valence_top_at": "Γ", "conduction_bottom_at": "Γ", "valence_spin_splitting_meV": 0, "valence_spin_splitting_coefficient_α_eV_Å": 0, "conduction_spin_splitting_meV": 0, "conduction_spin_splitting_coefficient_α_eV_Å": 0}, "ground_state": {"method": "r²SCAN", "program": "dft", "energy_above_hull_meV_per_atom": 13, "magnetic_order": "none"}, "notes_on_the_results": {"notes": ["Without the coupling, neither edge is a threefold level that lies clear of the other bands, so no split-off energy is given.", "The remaining notes are on the crystal's structure and ground state.", "The crystal lies 13 meV per atom above another structure of this formula, a measured one (COD 9000965) in space group R-3c."]}, "run_times": {"this_property": ["r²SCAN+SOC single point with band energies (20 atoms, 54 k-points, with a search for the band edges over many further k-points): 14 s on 16 vCPUs (Intel Xeon)."]}}